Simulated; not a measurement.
{"formula": "YCu2In3", "space_group": "P6/mmm", "property": "relaxed structure and formation energy", "method": {"name": "r²SCAN", "program": "dft", "known_error": "On alloys and other crystals with few anions or none in our tests, it missed measured formation enthalpies by 0.05 eV per atom and volumes by 1.5% on average. Its competing phases and elements may have used any of our builds. Put on one zero, their energies agreed within 0.13 meV per atom in nine of ten, but about one magnetic run in fifty ended in another state."}, "notes": ["A learned potential took the relaxation's first steps, and DFT finished it. No distortion of lower symmetry was looked for, except any that an order of spins or orbitals brings, so the crystal may be unstable against one.", "The hull is built from a list of measured and predicted phases of these elements, in the same method. Most of those were relaxed by a learned potential and then loosely by DFT, which in a few left the potential's cell as it was.", "In our tests the cohesive energies of 22 transition metals missed by 0.4 eV per atom on average, and a compound carries its elements' errors in proportion.", "The states at the Fermi level are averaged over about 0.1 eV.", "The formation energy is relative to hcp Y (ferromagnetic in r²SCAN, unlike the real metal; the moments lower that metal by about 40 meV per Y atom), fcc Cu and tetragonal In.", "Our list of phases has no other structure of this formula, so none was compared."], "values": {"formation_energy_eV_per_atom": -0.202, "energy_above_hull_meV_per_atom": 150, "cohesive_energy_eV_per_atom": 3.39, "band_gap_eV": 0.0, "states_at_fermi_level_per_eV_per_atom": 0.33, "unenhanced_sommerfeld_coefficient_mJ_per_K2_per_mol_of_atoms": 0.77, "density_g_per_cm3": 7.6, "volume_Å3_per_atom": 20.4, "magnetic_order": "none", "dimensions_of_bonding": 3, "is_polar": false, "nearest_neighbours_Å": {"Cu–In": 2.68, "Y–Cu": 3.35}, "neighbours": {"Y": "6 Cu at 3.35 Å, 12 In at 3.58 Å and 2 Y at 4.19 Å", "Cu": "6 In at 2.68 Å, 3 Y at 3.35 Å and 3 Cu at 3.35 Å", "In": "4 Cu at 2.68 Å, 4 In at 2.90 Å and 4 Y at 3.58 Å [icosahedron]"}, "lowest_mixture_of_other_formulas": [{"formula": "YIn3", "space_group": "Pm-3m", "share_of_atoms": 0.667, "formation_energy_eV_per_atom": -0.528, "structure_is_from": "the Materials Project"}, {"formula": "Cu", "share_of_atoms": 0.333}], "energy_above_that_mixture_meV_per_atom": 150}, "structure": {"cell": {"a": 5.805, "c": 4.193}, "sites": [["Y", "1a", 0, 0, 0], ["Cu", "2c", "1/3", "2/3", 0], ["In", "3g", 0.5, 0, 0.5]], "relaxed_in": "r²SCAN", "before_relaxation": {"source": "a calculated one from the Alexandria database", "space_group": "P6/mmm", "cell": {"a": 5.774, "c": 4.231}, "sites": [["Y", "1a", 0, 0, 0], ["Cu", "2c", "1/3", "2/3", 0], ["In", "3g", 0.5, 0, 0.5]]}}, "notes_on_the_results": {"notes": ["No lower state came from starting with parallel or opposed spins. The first, coarse run had moments, which died in the relaxation."]}, "run_times": {"relaxation_and_ground_state": ["The learned potential PET-MAD, first guess at the structure, which DFT may not use (6 atoms): 12 s on 4 vCPUs (AMD EPYC).", "r²SCAN single point, 9 runs: from 10 s (6 atoms, 324 k-points, light settings) to 52 s (12 atoms, 162 k-points, spin-polarised, light settings) on 4 vCPUs (Intel Xeon), summing to 3.1 min.", "r²SCAN single point (12 atoms, 180 k-points, spin-polarised, light settings): 10 s on 16 vCPUs (Intel Xeon).", "r²SCAN relaxation, 2 runs (6 atoms, 441 k-points, spin-polarised, 4 steps): 10 to 14 s each on 16 vCPUs (Intel Xeon).", "r²SCAN single point with band energies (6 atoms, 490 k-points, bands at 171 k-points): 10 s on 4 vCPUs (AMD EPYC).", "Together these used 23 vCPU-minutes."]}}